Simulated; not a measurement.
{"formula": "Cr3B2", "space_group": "P4/mbm", "property": "plasma frequency and Fermi velocity", "method": {"name": "r²SCAN", "program": "The DFT code and BoltzTraP2 26.3.1", "known_error": "In our tests on 28 metals, its plasma frequencies missed the measured ones by 13% in the median and were mostly too high, most of all in the magnets Fe and FeSn, at 1.7 and 2.6 times the measured."}, "notes": ["BoltzTraP2 interpolated the bands from 1326 irreducible k-points. The sums over the Fermi surface are at 300 K, without spin–orbit coupling. The plasma frequency is Drude's, unscreened. All electrons are taken to have one mean free path λ, which isn't calculated. Correlations that make electrons heavier are left out.", "These are the figures of the magnetic order that is given, and can change much with that order.", "The remaining notes are on the crystal's structure and ground state.", "r²SCAN puts the magnetic metals Cr, Fe and Co too low in energy beside many of their compounds, so one that has been made can seem unstable, most of all where that element is among its competing phases.", "r²SCAN can give a metal moments that are too large, or that the real one lacks, and can choose the wrong order."], "caution": "The crystal's structure or ground state is in some doubt; see the notes after the results.", "structure": {"cell": {"a": 5.561, "c": 2.874}, "sites": [["Cr", "2a", 0, 0, 0], ["Cr", "4h", 0.1766, 0.6766, 0.5], ["B", "4g", 0.3853, 0.8853, 0]], "relaxed_in": "r²SCAN", "starting_structure": "a calculated one, made by putting other elements into a structure from the Materials Project or the Crystallography Open Database and relaxing it with the learned potential PET-OMat"}, "values": {"plasma_frequency_eV": 2.57, "rms_fermi_velocity_1e5_m_per_s": 1.85, "resistivity_times_mean_free_path_1e-16_ohm_m2": 15.3, "lowest_plasma_frequency_eV": 2.44, "highest_plasma_frequency_eV": 2.8, "resistivity_times_mean_free_path_along_best_axis_1e-16_ohm_m2": 13.2, "resistivity_times_mean_free_path_along_worst_axis_1e-16_ohm_m2": 16.6, "spin_polarisation_of_current_percent": -27}, "ground_state": {"method": "r²SCAN", "program": "dft", "energy_above_hull_meV_per_atom": 34, "magnetic_order": "ferrimagnetic"}, "notes_on_the_results": {"notes": ["The plasma frequency is 2.44 eV in the ab plane and 2.80 along c, with a root mean square of 2.57.", "The resistivity times λ is 16.6 × 10⁻¹⁶ Ω m² in the ab plane and 13.2 along c, with a harmonic mean of 15.3.", "The mean plasma frequency is 1.55 eV for the majority spin and 2.05 eV for the minority spin, which add in squares. In these sums the two spins have 0.30 and 0.35 states per eV and atom, with root-mean-square velocities of 1.64 and 2.03 × 10⁵ m/s. With one relaxation time, the current's spin polarisation is 27%, in favour of the minority spin.", "The remaining notes are on the crystal's structure and ground state.", "In its magnetic order, a distortion shifts atoms by up to 0.01 Å, which is averaged out in the structure that is given."]}, "run_times": {"this_property": ["r²SCAN single point with band energies, 10 runs (20 atoms, 500 k-points, spin-polarised): from 36 s (bands at 81 k-points) to 96 s (bands at 262 k-points) on 16 vCPUs, summing to 9.9 min.", "BoltzTraP2, band interpolation and Boltzmann transport, 4 runs (20 atoms): from 5 s (27 bands, 524 irreducible k-points) to 15 s (27 bands, 1,326 irreducible k-points) on 4 vCPUs (AMD EPYC), summing to 34 s.", "Together these used 2.7 vCPU-hours."]}}